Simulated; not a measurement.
{"formula": "Li3LuS3", "space_group": "R-3", "property": "spin–orbit splittings at the band edges", "method": {"name": "r²SCAN with spin–orbit coupling", "program": "dft", "known_error": "In our tests on 11 semiconductors with no atom heavier than tellurium, r²SCAN's split-off energies were typically 5% under the measured ones (in Carrier and Wei, arXiv:cond-mat/0403409), while its gaps are usually too narrow, and its spin splittings have had only one test against measurement (Sakano et al., arXiv:1205.3005)."}, "notes": ["The bands, and so the gap, were made self-consistent with spin–orbit coupling, with no atom moved.", "The crystal has an inversion, which with time reversal keeps every level twofold, so no band's spins are split.", "Coordinates of k are in the reciprocal axes of the conventional cell.", "The remaining notes are on the crystal's structure and ground state.", "The gap in r²SCAN is typically 20 to 30% too narrow, by our tests."], "values": {"r²SCAN_gap_without_the_coupling_eV": 3.52, "r²SCAN_gap_with_the_coupling_eV": 3.5, "valence_top_at": "Γ", "conduction_bottom_at": "near k = (0.5, −0.03, 0.15)", "valence_split_off_energy_eV": 0.1, "valence_spin_splitting_meV": 0, "valence_spin_splitting_coefficient_α_eV_Å": 0, "conduction_spin_splitting_meV": 0, "conduction_spin_splitting_coefficient_α_eV_Å": 0}, "structure": {"cell": {"a": 6.893, "c": 19.003}, "sites": [["Li", "18f", 0.0103, 0.3025, 0.1206], ["Lu", "6c", 0, 0, 0.3337], ["S", "18f", 0.0045, 0.3679, 0.9178]], "relaxed_in": "r²SCAN", "starting_structure": "a guess, made by putting other elements into a known structure and scaling its cell"}, "ground_state": {"method": "r²SCAN", "program": "dft", "energy_above_hull_meV_per_atom": 29, "magnetic_order": "none"}, "notes_on_the_results": {"notes": ["Without the coupling, the valence edge at Γ has three levels within 180 meV. With it, the second pair of levels there lies 155 meV lower than the first, and the third 236 meV lower. That fits one threefold level which the crystal field has split, with a split-off energy of 105 meV, though the levels' orbitals weren't examined.", "Without the coupling, the conduction edge isn't a threefold level that lies clear of the other bands, so it gets no split-off energy."]}, "run_times": {"this_property": ["r²SCAN+SOC single point with band energies (14 atoms, 50 k-points, with a search for the band edges over many further k-points): 13 s on 16 vCPUs (Intel Xeon)."]}}